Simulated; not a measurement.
{"formula": "Ta3TeIBr6", "space_group": "P3m1", "property": "one free layer's structure and bands, and the energy to peel it off the crystal", "method": {"name": "r²SCAN+rVV10", "program": "dft", "known_error": "In our tests its exfoliation energies lay within the wide scatter of measurements for three crystals and 35% under the one measurement for a fourth, the gaps of 11 monolayers were on average a fifth narrower than tunnelling spectra give on a substrate (which itself narrows them), and the ionisation energies of three dichalcogenides were within 0.15 eV of the usual values on a substrate, so that with the narrow gaps their affinities came out 0.4 to 0.6 eV too large, while wide-gap BN's ionisation energy was 1.5 eV too small."}, "notes": ["A layer's two faces differ, and the crystal's layers all point one way, so the free layer's energy includes that of the field across it, which the crystal lacks.", "The layer is polar, so its ionisation energies and affinities are for its lower face and then its upper one, by the heights in its structure.", "The shortest contact between the crystal's layers is Te–Br.", "The layer was relaxed with about 14 Å of vacuum between its images, keeping its symmetry, and wasn't tested for distortions or unstable vibrations. Its cell is converged to about 0.3% by its stress, with any steps made between relaxations in fixed cells.", "The space group and the ground state are the bulk crystal's, as are the sizes of the errors in the later notes, though their warnings about the method hold for the layer too."], "caution": "Some of these results are doubtful; see the notes after them.", "structure": {"free_layer": {"layer_group_in_its_standard_setting": "p3m1", "cell": {"a": 7.236, "b": 7.236, "gamma": 120.0}, "columns": ["element", "x", "y", "height_Å"], "atoms": [["Ta", 0.2675, 0.1337, -0.22], ["Ta", 0.8663, 0.1337, -0.22], ["Ta", 0.8663, 0.7325, -0.22], ["Te", 0.0, 0.0, 1.92], ["I", 0.6667, 0.3333, -1.845], ["Br", 0.1661, 0.3322, -1.92], ["Br", 0.1661, 0.8339, -1.92], ["Br", 0.6678, 0.8339, -1.92], ["Br", 0.0014, 0.5007, 1.123], ["Br", 0.4993, 0.5007, 1.123], ["Br", 0.4993, 0.9986, 1.123]], "relaxed_in": "r²SCAN+rVV10"}, "bulk_crystal": {"cell": {"a": 7.236, "c": 6.779}, "sites": [["Ta", "3d", 0.1339, 0.8661, 0], ["Te", "1a", 0, 0, 0.3132], ["I", "1b", "1/3", "2/3", 0.7589], ["Br", "3d", 0.5, 0.5, 0.2023], ["Br", "3d", 0.8324, 0.1676, 0.753]], "relaxed_in": "r²SCAN+rVV10", "starting_structure": "a calculated one, made by putting other elements into a structure from the Materials Project or the Crystallography Open Database and relaxing it with the learned potential PET-OMat"}}, "values": {"exfoliation_energy_meV_per_Å2": 15.2, "exfoliation_energy_meV_per_atom": 63, "layer_band_gap_eV": 0.97, "layer_gap_is_direct": true, "layer_valence_top_at": "M", "layer_conduction_bottom_at": "M", "layer_ionisation_energy_eV": [4.76, 5.47], "layer_electron_affinity_eV": [3.79, 4.5], "layer_step_in_vacuum_level_eV": 0.72, "layer_magnetic_order": "none", "layer_thickness_between_outermost_nuclei_Å": 3.84, "layer_strain_when_freed_percent": 0.0, "layer_spacing_in_the_crystal_Å": 6.78, "shortest_contact_between_layers_Å": 3.65}, "ground_state": {"method": "r²SCAN+rVV10", "program": "dft", "energy_above_hull_meV_per_atom": 0, "magnetic_order": "none"}, "notes_on_the_results": {"notes": ["Where the edges lie is less sure than the gap, since other valleys may come close.", "The layer's gap in HSE06 isn't given, since that is set up only for a layer with a gap of its own whose two faces' vacuum levels differ by under 0.5 eV.", "In the DFT code's r²SCAN+rVV10, with no dipole correction, the layer's gap is 0.98 eV with spin–orbit coupling and 0.97 eV without. Without the dipole correction, the field of the layer's images can move both these results, so neither can be set against the 0.97 eV that it has with that correction.", "The gap with spin–orbit coupling isn't given as a value, since its run lacks a dipole correction.", "The layer's values leave out spin–orbit coupling, which can narrow a gap by several tenths of an eV, and move its edges, where they have Ta, Te or I states.", "The remaining notes are on the crystal's structure and ground state.", "At its size, the gap in r²SCAN+rVV10 is typically 20 to 40% too narrow, by our tests, and can be under half the real one."]}, "run_times": {"this_property": ["r²SCAN+rVV10 single point, 7 runs (11 atoms): from 9 s to 40 s (both of those: 150 k-points) on 4 vCPUs, summing to 2.5 min.", "r²SCAN+rVV10 single point, 5 runs (11 atoms, 150 k-points): 8 to 38 s each on 16 vCPUs, summing to 92 s.", "r²SCAN+rVV10 relaxation in a fixed cell, 2 runs (11 atoms, 25 k-points, cell with vacuum, 5 steps): 5 to 12 s each on 16 vCPUs (AMD EPYC).", "r²SCAN+rVV10 single point with band energies, 2 runs (11 atoms, 25 k-points, bands at 34 k-points, cell with vacuum): 18 to 19 s each on 16 vCPUs (Intel Xeon).", "r²SCAN+rVV10 single point with band energies, 2 runs (11 atoms, 25 k-points, bands at 12 k-points, cell with vacuum): 14 to 18 s each on 4 vCPUs (AMD EPYC).", "r²SCAN+rVV10+SOC single point with band energies (11 atoms, 36 k-points, bands at 10 k-points, cell with vacuum): 19 s on 16 vCPUs (AMD EPYC).", "Together these used 56 vCPU-minutes."]}}